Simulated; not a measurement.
{"formula": "C3H9ClN2O2", "space_group": "P2_1", "property": "relaxed structure and formation energy", "method": {"name": "r²SCAN+rVV10", "program": "dft", "known_error": "On molecular and organic crystals with hydrogen in our tests, none with a Hubbard U, it put 14 formation energies 0.1 eV per atom below their measured enthalpies, and made volumes 5% too small, on average. Its competing phases and elements may have used any of our builds. Put on one zero, their energies agreed within 0.13 meV per atom in nine of ten, but about one magnetic run in fifty ended in another state."}, "notes": ["The hull is built from a list of measured and predicted phases of these elements, in the same method. Most of those were relaxed by a learned potential and then loosely by DFT, which in a few left the potential's cell as it was.", "The formation energy leaves out zero-point energy, which matters with so much hydrogen, and in our tests those of compounds rich in N–H bonds lay 0.06 to 0.19 eV per atom below their measured enthalpies.", "The cohesive energy is relative to free atoms, and not to free molecules.", "An organic compound can lie far above the hull and still keep, since its bonds change only over high barriers.", "The groups are judged by their atoms' distances, and leave out bonds to metals.", "A label such as C1 counts that element's sites, in the structure's order.", "The formation energy is relative to graphite, H₂ molecules, O₂ molecules, N₂ molecules and Cl₂ molecules.", "Our list of phases has no other structure of this formula, so none was compared.", "In a crystal of molecules, the gap in r²SCAN+rVV10 was typically 35 to 45% narrower than by G₀W₀ in our tests."], "caution": "Some of these results are doubtful; see the notes after them.", "structure": {"cell": {"a": 7.686, "b": 4.993, "c": 8.05, "beta": 96.24}, "sites": [["C", "2a", 0.0322, 0, 0.3069], ["C", "2a", 0.1187, 0.3043, 0.7297], ["C", "2a", 0.1795, 0.2782, 0.9147], ["H", "2a", 0.0773, 0.1065, 0.6832], ["H", "2a", 0.0674, 0.2119, 0.9777], ["H", "2a", 0.1972, 0.7391, 0.2055], ["H", "2a", 0.2201, 0.4044, 0.5113], ["H", "2a", 0.3401, 0.4901, 0.0651], ["H", "2a", 0.2899, 0.0419, 0.279], ["H", "2a", 0.2803, 0.1226, 0.9315], ["H", "2a", 0.3629, 0.2489, 0.6491], ["H", "2a", 0.3163, 0.5747, 0.6762], ["O", "2a", 0.0104, 0.22, 0.3722], ["O", "2a", 0.2447, 0.5285, 0.9773], ["N", "2a", 0.1855, 0.9153, 0.2652], ["N", "2a", 0.2641, 0.3918, 0.6361], ["Cl", "2a", 0.5168, 0.8972, 0.7035]], "relaxed_in": "r²SCAN+rVV10", "before_relaxation": {"source": "a measured one from the Crystallography Open Database", "space_group": "P2_1", "cell": {"a": 7.562, "b": 4.999, "c": 8.519, "beta": 90.76}, "sites": [["C", "2a", 0.0351, 0, 0.3002], ["C", "2a", 0.1193, 0.3205, 0.7351], ["C", "2a", 0.194, 0.3726, 0.9002], ["H", "2a", 0.0803, 0.1339, 0.7282], ["H", "2a", 0.117, 0.2904, 0.9766], ["H", "2a", 0.1519, 0.8949, 0.1291], ["H", "2a", 0.2232, 0.3588, 0.5213], ["H", "2a", 0.2685, 0.6755, 0.0442], ["H", "2a", 0.2889, 0.0752, 0.2418], ["H", "2a", 0.3093, 0.289, 0.9101], ["H", "2a", 0.3326, 0.2194, 0.6296], ["H", "2a", 0.335, 0.5191, 0.6235], ["O", "2a", 0.016, 0.2027, 0.3837], ["O", "2a", 0.2104, 0.6516, 0.9346], ["N", "2a", 0.188, 0.9377, 0.2356], ["N", "2a", 0.2562, 0.3689, 0.6141], ["Cl", "2a", 0.4983, 0.8764, 0.7101]]}}, "values": {"formation_energy_eV_per_atom": -0.545, "energy_above_hull_meV_per_atom": 132, "cohesive_energy_eV_per_atom": 4.12, "band_gap_eV": 5.5, "gap_is_direct": false, "least_direct_gap_eV": 5.51, "density_g_per_cm3": 1.52, "volume_Å3_per_atom": 9.03, "magnetic_order": "none", "covalent_groups_of_non_metals_per_formula_unit": {"C3H9N2O2": 1}, "dimensions_of_bonding": 0, "is_polar": true, "nearest_neighbours_Å": {"H–O": 0.98, "H–N": 1.01, "C–H": 1.09, "C–O": 1.24, "H–Cl": 2.11}, "neighbours": {"C1": "1 O at 1.24 Å, 1 N at 1.33 Å (O–C–N 124°) and 1 C at 1.52 Å", "C2": "1 H at 1.09 Å, 1 N at 1.48 Å and 2 C at 1.52 Å", "C3": "2 H at 1.10 Å (108° apart), 1 O at 1.42 Å and 1 C at 1.52 Å (O–C–C 109°)", "H1, H2 and H7": "1 C at 1.09 to 1.10 Å", "H3 and H4": "1 N at 1.01 to 1.03 Å, facing 1 O at 2.08 to 2.18 Å (N–H···O 131 to 148°)", "H5": "1 O at 0.98 Å, facing 1 Cl at 2.11 Å (O–H···Cl 163°)", "H6": "1 N at 1.02 Å, facing 1 Cl at 2.31 Å (N–H···Cl 168°)", "H8 and H9": "1 N at 1.03 to 1.04 Å, facing 1 Cl at 2.14 to 2.22 Å (N–H···Cl 156 to 165°)", "O1": "1 C at 1.24 Å", "O2": "1 H at 0.98 Å and 1 C at 1.42 Å", "N1": "2 H at 1.01 and 1.02 Å (119° apart) and 1 C at 1.33 Å", "N2": "3 H (2 at 1.03 and 1 at 1.04 Å) and 1 C at 1.48 Å", "Cl": "2 H at 2.11 and 2.14 Å (103° apart)"}, "lowest_mixture_of_other_formulas": [{"formula": "(NH4)2CO3·H2O", "space_group": "Pnma", "share_of_atoms": 0.5, "formation_energy_eV_per_atom": -0.855, "structure_is_from": "OQMD"}, {"formula": "NH4Cl", "space_group": "P-43m", "share_of_atoms": 0.353, "formation_energy_eV_per_atom": -0.706, "structure_is_from": "the Materials Project"}, {"formula": "C", "share_of_atoms": 0.147}], "energy_above_that_mixture_meV_per_atom": 132}, "measured": ["The calculation began from the structure of COD 2103565 (In et al., Acta Crystallographica B, 2001, doi:10.1107/S0108768100013975).", "Measured: volume 9.47 Å³/atom (293 K, diffraction)."], "notes_on_the_results": {"notes": ["DFT reaches this structure both by itself and after a learned potential has taken the relaxation's first steps. No distortion of lower symmetry was looked for, except any that an order of spins or orbitals brings, so the crystal may be unstable against one.", "The crystal's relaxation moved far from the starting structure.", "The strongest bonds, judged by their lengths, form separate C₃H₉O₂N₂ groups and single Cl atoms, and the shortest contact between those is H–H at 2.07 Å. That joins two of one kind of part, and not parts of different kinds. Between atoms other than H it is O–N at 2.86 Å.", "The relaxed crystal is itself among the listed phases, and the Materials Project or the COD lists a sample in its space group.", "No moments survive from a start with parallel spins.", "The band gap is indirect, from the zone-boundary point k = (0, 0.5, 0) to a point near k = (0, 0.38, 0). At their nearest, the two edges' k-points lie 0.15 Å⁻¹ apart. The least direct gap lies at a point near k = (0.02, 0.4, −0.02). Here k is in the reciprocal axes of the conventional cell."]}, "run_times": {"relaxation_and_ground_state": ["The learned potential PET-MAD, first guess at the structure, which DFT may not use (34 atoms): 27 s on 4 vCPUs (AMD EPYC).", "r²SCAN+rVV10 single point, 2 runs (34 atoms, 32 k-points, spin-polarised): 11 s each on 16 vCPUs (AMD EPYC).", "r²SCAN+rVV10 relaxation, 4 runs (34 atoms): from 6 s (24 k-points, 2 steps) to 26 s (32 k-points, 16 steps) on 16 vCPUs (AMD EPYC), summing to 73 s.", "r²SCAN+rVV10 single point with band energies, 3 runs (34 atoms, 32 k-points): from 7 s (bands at 17 k-points) to 16 s (bands at 89 k-points) on 16 vCPUs (AMD EPYC), summing to 32 s.", "Together these used 36 vCPU-minutes."]}}